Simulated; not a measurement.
{"formula": "BaCuZn4", "space_group": "C2/m", "property": "relaxed structure and formation energy", "method": {"name": "r²SCAN", "program": "dft", "known_error": "On alloys and other crystals with few anions or none in our tests, it missed measured formation enthalpies by 0.05 eV per atom and volumes by 1.5% on average. Its competing phases and elements may have used any of our builds. Put on one zero, their energies agreed within 0.13 meV per atom in nine of ten, but about one magnetic run in fifty ended in another state."}, "notes": ["A learned potential took the relaxation's first steps, and DFT finished it. No distortion of lower symmetry was looked for, except any that an order of spins or orbitals brings, so the crystal may be unstable against one.", "The hull is built from a list of measured and predicted phases of these elements, in the same method. Most of those were relaxed by a learned potential and then loosely by DFT, which in a few left the potential's cell as it was.", "In our tests the cohesive energies of 22 transition metals missed by 0.4 eV per atom on average, and a compound carries its elements' errors in proportion.", "The states at the Fermi level are averaged over about 0.1 eV.", "A label such as Zn1 counts that element's sites, in the structure's order.", "The formation energy is relative to bcc Ba, fcc Cu and hcp Zn.", "Our list of phases has no other structure of this formula, so none was compared."], "values": {"formation_energy_eV_per_atom": -0.146, "energy_above_hull_meV_per_atom": 78, "cohesive_energy_eV_per_atom": 2.12, "band_gap_eV": 0.0, "states_at_fermi_level_per_eV_per_atom": 0.44, "unenhanced_sommerfeld_coefficient_mJ_per_K2_per_mol_of_atoms": 1.04, "density_g_per_cm3": 6.29, "volume_Å3_per_atom": 20.36, "magnetic_order": "none", "dimensions_of_bonding": 3, "is_polar": false, "nearest_neighbours_Å": {"Cu–Zn": 2.43, "Zn–Zn": 2.48, "Ba–Zn": 3.29}, "neighbours": {"Ba": "13 Zn at 3.29 to 3.65 Å and 3 Cu (1 at 3.47 and 2 at 3.74 Å)", "Cu": "7 Zn at 2.43 to 2.62 Å, 1 Cu at 2.88 Å and 3 Ba (1 at 3.47 and 2 at 3.74 Å)", "Zn1": "3 Zn (1 at 2.48 and 2 at 2.67 Å), 2 Cu at 2.59 Å and 4 Ba (2 at 3.37 and 2 at 3.65 Å) [2 more Zn at 3.47 Å]", "Zn2": "1 Cu at 2.46 Å, 4 Zn (2 at 2.51 and 2 at 2.62 Å) and 3 Ba (1 at 3.29, 1 at 3.44 and 1 at 3.64 Å) [2 more Zn at 3.47 Å]", "Zn3": "2 Cu at 2.43 and 2.62 Å, 6 Zn at 2.51 to 2.99 Å and 3 Ba (1 at 3.37, 1 at 3.53 and 1 at 3.59 Å)"}, "lowest_mixture_of_other_formulas": [{"formula": "BaZn5", "space_group": "Cmcm", "share_of_atoms": 0.5, "formation_energy_eV_per_atom": -0.26, "structure_is_from": "the Materials Project"}, {"formula": "BaCu2Zn3", "space_group": "Cmcm", "share_of_atoms": 0.5, "formation_energy_eV_per_atom": -0.19, "structure_is_from": "Alexandria"}], "energy_above_that_mixture_meV_per_atom": 78}, "structure": {"cell": {"a": 10.609, "b": 7.247, "c": 6.68, "beta": 107.96}, "sites": [["Ba", "4i", 0.16, 0, 0.8157], ["Cu", "4i", 0.4223, 0, 0.281], ["Zn", "4g", 0, 0.329, 0], ["Zn", "4i", 0.2002, 0, 0.3233], ["Zn", "8j", 0.1147, 0.3012, 0.4149]], "relaxed_in": "r²SCAN", "before_relaxation": {"source": "a calculated one from the Alexandria database", "space_group": "C2/m", "cell": {"a": 10.628, "b": 7.102, "c": 7.021, "beta": 109.82}, "sites": [["Ba", "4i", 0.1663, 0, 0.8049], ["Cu", "4i", 0.4138, 0, 0.258], ["Zn", "4g", 0, 0.3137, 0], ["Zn", "4i", 0.1848, 0, 0.2907], ["Zn", "8j", 0.1157, 0.3068, 0.4271]]}}, "notes_on_the_results": {"notes": ["No lower state came from starting with parallel spins."]}, "run_times": {"relaxation_and_ground_state": ["The learned potential PET-MAD, first guess at the structure, which DFT may not use (12 atoms): 14 s on 4 vCPUs (Intel Xeon).", "r²SCAN single point, 2 runs (12 atoms): 14 s (144 k-points, light settings) and 17 s (48 k-points, spin-polarised) on 4 vCPUs (AMD EPYC).", "r²SCAN single point, 3 runs (12 atoms): from 8 s to 14 s (both of those: 144 k-points, spin-polarised, light settings) on 16 vCPUs, summing to 36 s.", "r²SCAN relaxation (12 atoms, 175 k-points, 9 steps): 26 s on 16 vCPUs (AMD EPYC).", "r²SCAN single point with band energies (12 atoms, 180 k-points, bands at 271 k-points): 14 s on 16 vCPUs (AMD EPYC).", "Together these used 23 vCPU-minutes."]}}